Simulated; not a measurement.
{"formula": "CeMgPt", "space_group": "P-62m", "property": "plasma frequency and Fermi velocity", "method": {"name": "r²SCAN", "program": "The DFT code and BoltzTraP2 26.3.1", "known_error": "In our tests on 28 metals, its plasma frequencies missed the measured ones by 13% in the median and were mostly too high, most of all in the magnets Fe and FeSn, at 1.7 and 2.6 times the measured."}, "notes": ["BoltzTraP2 interpolated the bands from 2121 irreducible k-points. The sums over the Fermi surface are at 300 K, without spin–orbit coupling. The plasma frequency is Drude's, unscreened. All electrons are taken to have one mean free path λ, which isn't calculated. Correlations that make electrons heavier are left out.", "These are the figures of the magnetic order that is given, and can change much with that order.", "Where Ce's 4f states lie at the Fermi level, their correlation can make the real velocity and plasma frequency far lower.", "The remaining notes are on the crystal's structure and ground state.", "r²SCAN leaves the 4f electron of trivalent Ce at the Fermi level, which can make an insulator a metal. A partly filled 4f shell has several states in r²SCAN, and a calculation can end in one that is up to 0.1 eV per atom above the lowest.", "r²SCAN can give a metal moments that are too large, or that the real one lacks, and can choose the wrong order."], "caution": "The crystal's structure or ground state is in some doubt; see the notes after the results.", "structure": {"cell": {"a": 7.594, "c": 4.099}, "sites": [["Ce", "3f", 0.4158, 0, 0], ["Mg", "3g", 0.7637, 0, 0.5], ["Pt", "1a", 0, 0, 0], ["Pt", "2d", "1/3", "2/3", 0.5]], "relaxed_in": "r²SCAN", "starting_structure": "a measured one from the Crystallography Open Database"}, "values": {"plasma_frequency_eV": 2.81, "rms_fermi_velocity_1e5_m_per_s": 2.44, "resistivity_times_mean_free_path_1e-16_ohm_m2": 17.6, "lowest_plasma_frequency_eV": 2.51, "highest_plasma_frequency_eV": 3.33, "resistivity_times_mean_free_path_along_best_axis_1e-16_ohm_m2": 12.4, "resistivity_times_mean_free_path_along_worst_axis_1e-16_ohm_m2": 22.3, "spin_polarisation_of_current_percent": -19}, "ground_state": {"method": "r²SCAN", "program": "dft", "energy_above_hull_meV_per_atom": 0, "magnetic_order": "ferromagnetic", "kind_of_order_is_decided_in_this_method": false}, "notes_on_the_results": {"notes": ["The plasma frequency is 2.51 eV in the ab plane and 3.33 along c, with a root mean square of 2.81.", "The resistivity times λ is 22.3 × 10⁻¹⁶ Ω m² in the ab plane and 12.4 along c, with a harmonic mean of 17.6.", "The mean plasma frequency is 1.78 eV for the majority spin and 2.17 eV for the minority spin, which add in squares. In these sums the two spins have 0.79 and 0.36 states per eV and atom, with root-mean-square velocities of 1.87 and 3.37 × 10⁵ m/s. With one relaxation time, the current's spin polarisation is 19%, in favour of the minority spin.", "The remaining notes are on the crystal's structure and ground state.", "The magnetic order is undecided, since the lowest states are too close to rank with confidence."]}, "run_times": {"this_property": ["r²SCAN single point with band energies, 11 runs (9 atoms, 448 k-points, spin-polarised): from 14 min to 19 min (both of those: bands at 530 k-points) on 16 vCPUs (AMD EPYC), summing to 2.9 h.", "BoltzTraP2, band interpolation and Boltzmann transport, 4 runs (9 atoms): from 4 s (16 bands, 104 irreducible k-points) to 31 s (17 bands, 2,121 irreducible k-points) on 4 vCPUs, summing to 47 s.", "Together these used 47 vCPU-hours."]}}